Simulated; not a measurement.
{"formula": "Nb2PdPt", "space_group": "Cmmm", "property": "plasma frequency and Fermi velocity", "method": {"name": "r²SCAN", "program": "The DFT code and BoltzTraP2 26.3.1", "known_error": "In our tests on 28 metals, its plasma frequencies missed the measured ones by 13% in the median and were mostly too high, most of all in the magnets Fe and FeSn, at 1.7 and 2.6 times the measured."}, "notes": ["BoltzTraP2 interpolated the bands from 501 irreducible k-points. The sums over the Fermi surface are at 300 K, without spin–orbit coupling. The plasma frequency is Drude's, unscreened. All electrons are taken to have one mean free path λ, which isn't calculated. Correlations that make electrons heavier are left out."], "values": {"plasma_frequency_eV": 6.23, "rms_fermi_velocity_1e5_m_per_s": 5.91, "resistivity_times_mean_free_path_1e-16_ohm_m2": 8.01, "lowest_plasma_frequency_eV": 6.08, "highest_plasma_frequency_eV": 6.34, "resistivity_times_mean_free_path_along_best_axis_1e-16_ohm_m2": 7.95, "resistivity_times_mean_free_path_along_worst_axis_1e-16_ohm_m2": 8.08}, "structure": {"cell": {"a": 5.612, "b": 8.203, "c": 2.802}, "sites": [["Nb", "4e", 0.25, 0.25, 0], ["Pd", "2c", 0.5, 0, 0.5], ["Pt", "2d", 0, 0, 0.5]], "relaxed_in": "r²SCAN", "starting_structure": "a calculated one from the Alexandria database"}, "ground_state": {"method": "r²SCAN", "program": "dft", "energy_above_hull_meV_per_atom": 31, "magnetic_order": "none"}, "notes_on_the_results": {"notes": ["The plasma frequency is 6.34 eV along c, 6.26 along b and 6.08 along a, with a root mean square of 6.23. On their own k-mesh, these sums have 0.69 states per eV and atom at the Fermi level.", "The resistivity times λ is 7.95 × 10⁻¹⁶ Ω m² along a, 8.02 along c and 8.08 along b, with a harmonic mean of 8.01."]}, "run_times": {"this_property": ["r²SCAN single point with band energies, 3 runs (4 atoms, 672 k-points): from 11 s (bands at 180 k-points) to 15 s (bands at 501 k-points) on 4 vCPUs (AMD EPYC), summing to 38 s.", "BoltzTraP2, band interpolation and Boltzmann transport, 2 runs (4 atoms, 7 bands): 13 s (180 irreducible k-points) and 18 s (501 irreducible k-points) on 4 vCPUs (AMD EPYC).", "Together these used 4.6 vCPU-minutes."]}}